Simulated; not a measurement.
{"formula": "Cs2PuI4Br2", "space_group": "C2/m", "property": "relaxed structure and formation energy", "method": {"name": "r²SCAN+U (U = 1 eV on Pu)", "program": "dft", "known_error": "On 18 oxides and halides of Np and Pu in our tests, each left out of the fit of its elements' energies, it missed measured formation enthalpies by 0.04 eV per atom on average, but, partly against estimated enthalpies, it put some halides 0.05 to 0.27 too low."}, "notes": ["A learned potential took the relaxation's first steps, and DFT finished it. No distortion of lower symmetry was looked for, except any that an order of spins or orbitals brings, so the crystal may be unstable against one.", "The values with spin–orbit coupling rest on a further run, with no atom moved and the spins started along c. All the others leave it out.", "The hull is built from a list of measured and predicted phases of these elements, in the same method. Most of those were relaxed by a learned potential and then loosely by DFT, which in a few left the potential's cell as it was.", "The energies of the metals with a U, and of O₂, F₂ and Cl₂, each have a shift that is fitted to measured formation enthalpies.", "The density takes Pu's mass number as 244.", "The formation energy is relative to bcc Cs, Pu's fitted energy, solid I₂ and solid Br₂.", "Our list of phases has no other structure of this formula, so none was compared.", "The moments on plutonium are the spins alone, without the orbital moment, which opposes the spin and is usually as large or larger. The real moments on plutonium, and their order, may be quite different, or they may vanish.", "Plutonium has no stable isotope, so this crystal is radioactive.", "Its gap is called direct or indirect in the zone of the magnetic cell, which is twice as large as the crystal's primitive cell and folds its bands.", "The formation energy isn't corrected for spin–orbit coupling.", "In our tests on NpO₂ and PuO₂, the gap in r²SCAN+U was 0.9 to 1.4 eV too narrow (against the measured gaps in McCleskey et al., J. Appl. Phys. 113, 013515, 2013).", "r²SCAN+U can choose the wrong magnetic order, or give one to a crystal that really has none."], "caution": "Some of these results are doubtful; see the notes after them.", "values": {"formation_energy_eV_per_atom": -1.606, "energy_above_hull_meV_per_atom": 37, "band_gap_eV": 0.84, "gap_is_direct": false, "least_direct_gap_eV": 0.85, "density_g_per_cm3": 4.84, "volume_Å3_per_atom": 44.88, "magnetic_order": "antiferromagnetic", "kind_of_order_is_decided_in_this_method": true, "net_moment_μB_per_formula_unit": 0.0, "band_gap_with_spin_orbit_eV": 0.91, "dimensions_of_bonding": 3, "is_polar": false, "nearest_neighbours_Å": {"Pu–Br": 2.75, "Pu–I": 3.01, "Cs–Br": 3.76}, "neighbours": {"Cs": "3 Br (1 at 3.76 and 2 at 4.16 Å) and 8 I at 4.05 to 4.27 Å", "Pu": "2 Br at 2.75 Å and 4 I at 3.01 Å [PuBr₂I₄ octahedron]", "I": "1 Pu at 3.01 Å and 4 Cs at 4.05 to 4.27 Å", "Br": "1 Pu at 2.75 Å and 3 Cs (1 at 3.76 and 2 at 4.16 Å)"}, "lowest_mixture_of_other_formulas": [{"formula": "Cs2PuI5", "space_group": "Pnma", "share_of_atoms": 0.444, "formation_energy_eV_per_atom": -1.673, "structure_is_from": "Alexandria"}, {"formula": "CsI3", "space_group": "Pnma", "share_of_atoms": 0.222, "formation_energy_eV_per_atom": -0.958, "structure_is_from": "the Materials Project"}, {"formula": "CsPu2Br7", "space_group": "Pnma", "share_of_atoms": 0.222, "formation_energy_eV_per_atom": -2.049, "structure_is_by_analogy": true}, {"formula": "Cs3PuBr6", "space_group": "P2_1/c", "share_of_atoms": 0.111, "formation_energy_eV_per_atom": -2.081, "structure_is_by_analogy": true}], "energy_above_that_mixture_meV_per_atom": 37}, "structure": {"cell": {"a": 13.916, "b": 8.315, "c": 7.032, "beta": 96.86}, "sites": [["Cs", "4i", 0.3401, 0, 0.7182], ["Pu", "2a", 0, 0, 0], ["I", "8j", 0.0979, 0.2531, 0.7846], ["Br", "4i", 0.1526, 0, 0.2866]], "relaxed_in": "r²SCAN+U (U = 1 eV on Pu)", "before_relaxation": {"source": "a calculated one from the Alexandria database", "space_group": "C2/m", "cell": {"a": 14.128, "b": 8.468, "c": 7.108, "beta": 96.84}, "sites": [["Cs", "4i", 0.3356, 0, 0.7308], ["Pu", "2a", 0, 0, 0], ["I", "8j", 0.0932, 0.2528, 0.7866], ["Br", "4i", 0.1558, 0, 0.2719]]}}, "notes_on_the_results": {"notes": ["Occupations of the f shells' natural orbitals, out of 1 for each spin, with U = 1 eV on Pu: Pu, majority 0.99 × 4, 0.32, 0.24, 0.12 and minority 0.10, 0.09, 0.08, 0.03 × 2, 0.02, 0.00. These 5f orbitals are found without spin–orbit coupling, which would mix them, so the real states are combinations of them.", "The electrons with a U may settle in several states, and this is the lowest that a search found in this cell."]}, "run_times": {"relaxation_and_ground_state": ["The learned potential PET-OMat, first guess at the structure, which DFT may not use (9 atoms): 12 s on 4 vCPUs (AMD EPYC).", "r²SCAN+U single point, 11 runs (spin-polarised): from 54 s (18 atoms, 9 k-points, light settings) to 2.2 min (9 atoms, 30 k-points) on 4 vCPUs (Intel Xeon), summing to 15 min.", "r²SCAN+U single point, 3 runs (spin-polarised): from 44 s to 91 s (both of those: 18 atoms, 24 k-points, light settings) on 16 vCPUs (Intel Xeon), summing to 3.5 min.", "r²SCAN+U search for the lowest filling of the orbitals, 2 runs (spin-polarised, light settings): 97 s (9 atoms, 6 k-points) and 1.8 min (18 atoms, 4 k-points) on 4 vCPUs (Intel Xeon).", "r²SCAN+U relaxation, 4 runs (spin-polarised): from 2.2 min (9 atoms, 48 k-points, 12 steps) to 5.6 min (18 atoms, 72 k-points, 2 steps) on 16 vCPUs, summing to 14 min.", "r²SCAN+U single point with band energies, 3 runs (18 atoms, spin-polarised): from 1.7 min (18 k-points, bands at 12 k-points) to 9.4 min (72 k-points, bands at 106 k-points) on 16 vCPUs (Intel Xeon), summing to 19 min.", "r²SCAN+U+SOC single point with band energies (18 atoms, 18 k-points, bands at 12 k-points): 20 min on 16 vCPUs (Intel Xeon).", "Together these used 16 vCPU-hours."]}}